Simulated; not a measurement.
{"series": "Core levels after adsorption of SiMe3Cl on bare silicides and aluminides", "what_changes": "the compound", "about": "These values are gathered from the members' own records, and the series may have further members that aren't given here. A pair of members is compared in the methods that have both. The methods disagree on it if two put it in opposite orders, each by more than any stated margin, and it's otherwise too close to tell if one is within that margin. Signs are counted likewise. A percentage is null where the mean size is within the margin. Agreement between methods doesn't show that they're right.", "quantities": [{"quantity": "Si 2p3/2 binding energy from the Fermi level, in eV", "methods_and_checks": ["Plane-wave PAW DFT in VASP 6.6.1, as the difference of total energies with and without a core hole, corrected on a surface for the hole's periodic images. Each functional takes the same structure, which r²SCAN+rVV10 in our DFT code relaxed, mostly from a learned potential's proposal. Each element's binding energies are tied to one measured line, so the functionals' agreement on their size shows little, and it's their changes between members that test them. The runs have a frozen core, and on our test molecules r²SCAN's 2p shifts of Al, Si, P and S were on average 6 to 7% larger than all-electron PySCF's, by up to 0.6 eV, and some metals' were off by as large a share or more. A small shift whose initial- and final-state parts nearly cancel can be off by a larger one. A member with unlike atoms of an element gives the sort that its note names. Unless the quantity names an element, that atom can be of another element from one member to the next, as the one that binds comes first. Outside metals each face has its own zero, its vacuum level, so a change of binding energy between faces includes that of their potentials, and spectra wouldn't show it as it stands. Members can differ in their site and coverage, and their own records have the known errors."], "members": [{"member": "bare C54-TiSi₂(001)", "note": "2p3/2 of Si in SiMe3Cl, bonded to 3 C and Cl; its sort is unchecked against measurements", "r²SCAN": 102.16, "RPBE": 102.0, "PBEsol": 101.97}, {"member": "bare NiSi(010), in the setting Pnma, whose b is the shortest axis", "note": "2p3/2 of Si in SiMe3Cl, bonded to 3 C and Cl; its own record has a doubt; its sort is unchecked against measurements. With a hole in every cell the work function is under 2 eV, so the species probably draws too many electrons.", "r²SCAN": 101.58, "RPBE": 101.51, "PBEsol": 101.46}, {"member": "bare RuAl(110)", "note": "2p3/2 of Si in SiMe3Cl, bonded to 3 C and Cl; its own record has a doubt; its sort is unchecked against measurements. With a hole in every cell the work function is under 2 eV, so the species probably draws too many electrons.", "r²SCAN": 101.47, "RPBE": 101.38, "PBEsol": 101.34}], "agreement": {"margin": 0.1, "all methods": {"on_each_member's_sign": {"agree": 3, "disagree": 0}, "on_each_pair's_order": {"agree": 3, "disagree": 0}}, "RPBE against r²SCAN": {"on_each_member's_sign": {"agree": 3, "disagree": 0}, "on_each_pair's_order": {"agree": 3, "disagree": 0}, "mean_difference": -0.107, "mean_absolute_difference_as_percent_of_the_mean_size": 0.1, "mean_absolute_difference_in_changes_between_members_as_percent_of_their_mean_size": 13.0}, "PBEsol against r²SCAN": {"on_each_member's_sign": {"agree": 3, "disagree": 0}, "on_each_pair's_order": {"agree": 3, "disagree": 0}, "mean_difference": -0.147, "mean_absolute_difference_as_percent_of_the_mean_size": 0.1, "mean_absolute_difference_in_changes_between_members_as_percent_of_their_mean_size": 10.1}}}, {"quantity": "shift from free SiMe3Cl's Si bonded to 3 C and Cl, in eV", "methods_and_checks": ["Plane-wave PAW DFT in VASP 6.6.1, as the difference of total energies with and without a core hole, corrected on a surface for the hole's periodic images. Each functional takes the same structure, which r²SCAN+rVV10 in our DFT code relaxed, mostly from a learned potential's proposal. Each element's binding energies are tied to one measured line, so the functionals' agreement on their size shows little, and it's their changes between members that test them. The runs have a frozen core, and on our test molecules r²SCAN's 2p shifts of Al, Si, P and S were on average 6 to 7% larger than all-electron PySCF's, by up to 0.6 eV, and some metals' were off by as large a share or more. A small shift whose initial- and final-state parts nearly cancel can be off by a larger one. A member with unlike atoms of an element gives the sort that its note names. Unless the quantity names an element, that atom can be of another element from one member to the next, as the one that binds comes first. Outside metals each face has its own zero, its vacuum level, so a change of binding energy between faces includes that of their potentials, and spectra wouldn't show it as it stands. Members can differ in their site and coverage, and their own records have the known errors."], "members": [{"member": "bare C54-TiSi₂(001)", "note": "2p3/2 of Si in SiMe3Cl, bonded to 3 C and Cl; counted from free SiMe3Cl's Si bonded to 3 C and Cl; its sort is unchecked against measurements", "r²SCAN": -0.99, "RPBE": -1.15, "PBEsol": -1.08}, {"member": "bare NiSi(010), in the setting Pnma, whose b is the shortest axis", "note": "2p3/2 of Si in SiMe3Cl, bonded to 3 C and Cl; counted from free SiMe3Cl's Si bonded to 3 C and Cl; its own record has a doubt; its sort is unchecked against measurements. With a hole in every cell the work function is under 2 eV, so the species probably draws too many electrons.", "r²SCAN": -0.62, "RPBE": -0.76, "PBEsol": -0.7}, {"member": "bare RuAl(110)", "note": "2p3/2 of Si in SiMe3Cl, bonded to 3 C and Cl; counted from free SiMe3Cl's Si bonded to 3 C and Cl; its own record has a doubt; its sort is unchecked against measurements. With a hole in every cell the work function is under 2 eV, so the species probably draws too many electrons.", "r²SCAN": -0.7, "RPBE": -0.85, "PBEsol": -0.76}], "agreement": {"margin": 0.1, "all methods": {"on_each_member's_sign": {"agree": 3, "disagree": 0}, "on_each_pair's_order": {"agree": 2, "disagree": 0, "too_close_to_tell": 1}}, "RPBE against r²SCAN": {"on_each_member's_sign": {"agree": 3, "disagree": 0}, "on_each_pair's_order": {"agree": 2, "disagree": 0, "too_close_to_tell": 1}, "mean_difference": -0.15, "mean_absolute_difference_as_percent_of_the_mean_size": 19.5, "mean_absolute_difference_in_changes_between_members_as_percent_of_their_mean_size": 5.4}, "PBEsol against r²SCAN": {"on_each_member's_sign": {"agree": 3, "disagree": 0}, "on_each_pair's_order": {"agree": 2, "disagree": 0, "too_close_to_tell": 1}, "mean_difference": -0.0767, "mean_absolute_difference_as_percent_of_the_mean_size": 10.0, "mean_absolute_difference_in_changes_between_members_as_percent_of_their_mean_size": 8.1}}}, {"quantity": "Cl 2p3/2 binding energy from the Fermi level, in eV", "methods_and_checks": ["Plane-wave PAW DFT in VASP 6.6.1, as the difference of total energies with and without a core hole, corrected on a surface for the hole's periodic images. Each functional takes the same structure, which r²SCAN+rVV10 in our DFT code relaxed, mostly from a learned potential's proposal. Each element's binding energies are tied to one measured line, so the functionals' agreement on their size shows little, and it's their changes between members that test them. The runs have a frozen core, and on our test molecules r²SCAN's 2p shifts of Al, Si, P and S were on average 6 to 7% larger than all-electron PySCF's, by up to 0.6 eV, and some metals' were off by as large a share or more. A small shift whose initial- and final-state parts nearly cancel can be off by a larger one. A member with unlike atoms of an element gives the sort that its note names. Unless the quantity names an element, that atom can be of another element from one member to the next, as the one that binds comes first. Outside metals each face has its own zero, its vacuum level, so a change of binding energy between faces includes that of their potentials, and spectra wouldn't show it as it stands. Members can differ in their site and coverage, and their own records have the known errors."], "members": [{"member": "bare C54-TiSi₂(001)", "note": "2p3/2 of Cl in SiMe3Cl, bonded to Si, and to Ti of the surface; its sort is unchecked against measurements", "r²SCAN": 200.79, "RPBE": 200.69, "PBEsol": 200.65}, {"member": "bare NiSi(010), in the setting Pnma, whose b is the shortest axis", "note": "2p3/2 of Cl in SiMe3Cl, bonded to Si, and to Ni of the surface; its sort is unchecked against measurements", "r²SCAN": 199.94, "RPBE": 199.93, "PBEsol": 199.89}, {"member": "bare RuAl(110)", "note": "2p3/2 of Cl in SiMe3Cl, bonded to Si, and to Ru of the surface; its sort is unchecked against measurements", "r²SCAN": 199.92, "RPBE": 199.91, "PBEsol": 199.88}], "agreement": {"margin": 0.1, "all methods": {"on_each_member's_sign": {"agree": 3, "disagree": 0}, "on_each_pair's_order": {"agree": 2, "disagree": 0, "too_close_to_tell": 1}}, "RPBE against r²SCAN": {"on_each_member's_sign": {"agree": 3, "disagree": 0}, "on_each_pair's_order": {"agree": 2, "disagree": 0, "too_close_to_tell": 1}, "mean_difference": -0.04, "mean_absolute_difference_as_percent_of_the_mean_size": 0.0, "mean_absolute_difference_in_changes_between_members_as_percent_of_their_mean_size": 10.3}, "PBEsol against r²SCAN": {"on_each_member's_sign": {"agree": 3, "disagree": 0}, "on_each_pair's_order": {"agree": 2, "disagree": 0, "too_close_to_tell": 1}, "mean_difference": -0.0767, "mean_absolute_difference_as_percent_of_the_mean_size": 0.0, "mean_absolute_difference_in_changes_between_members_as_percent_of_their_mean_size": 11.5}}}, {"quantity": "shift from free SiMe3Cl's Cl bonded to Si, in eV", "methods_and_checks": ["Plane-wave PAW DFT in VASP 6.6.1, as the difference of total energies with and without a core hole, corrected on a surface for the hole's periodic images. Each functional takes the same structure, which r²SCAN+rVV10 in our DFT code relaxed, mostly from a learned potential's proposal. Each element's binding energies are tied to one measured line, so the functionals' agreement on their size shows little, and it's their changes between members that test them. The runs have a frozen core, and on our test molecules r²SCAN's 2p shifts of Al, Si, P and S were on average 6 to 7% larger than all-electron PySCF's, by up to 0.6 eV, and some metals' were off by as large a share or more. A small shift whose initial- and final-state parts nearly cancel can be off by a larger one. A member with unlike atoms of an element gives the sort that its note names. Unless the quantity names an element, that atom can be of another element from one member to the next, as the one that binds comes first. Outside metals each face has its own zero, its vacuum level, so a change of binding energy between faces includes that of their potentials, and spectra wouldn't show it as it stands. Members can differ in their site and coverage, and their own records have the known errors."], "members": [{"member": "bare C54-TiSi₂(001)", "note": "2p3/2 of Cl in SiMe3Cl, bonded to Si, and to Ti of the surface; counted from free SiMe3Cl's Cl bonded to Si; its sort is unchecked against measurements", "r²SCAN": -0.77, "RPBE": -0.91, "PBEsol": -0.83}, {"member": "bare NiSi(010), in the setting Pnma, whose b is the shortest axis", "note": "2p3/2 of Cl in SiMe3Cl, bonded to Si, and to Ni of the surface; counted from free SiMe3Cl's Cl bonded to Si; its sort is unchecked against measurements", "r²SCAN": -0.67, "RPBE": -0.79, "PBEsol": -0.7}, {"member": "bare RuAl(110)", "note": "2p3/2 of Cl in SiMe3Cl, bonded to Si, and to Ru of the surface; counted from free SiMe3Cl's Cl bonded to Si; its sort is unchecked against measurements", "r²SCAN": -0.66, "RPBE": -0.77, "PBEsol": -0.64}], "agreement": {"margin": 0.1, "all methods": {"on_each_member's_sign": {"agree": 3, "disagree": 0}, "on_each_pair's_order": {"agree": 1, "disagree": 0, "too_close_to_tell": 2}}, "RPBE against r²SCAN": {"on_each_member's_sign": {"agree": 3, "disagree": 0}, "on_each_pair's_order": {"agree": 1, "disagree": 0, "too_close_to_tell": 2}, "mean_difference": -0.123, "mean_absolute_difference_as_percent_of_the_mean_size": 17.6, "mean_absolute_difference_in_changes_between_members_as_percent_of_their_mean_size": null}, "PBEsol against r²SCAN": {"on_each_member's_sign": {"agree": 3, "disagree": 0}, "on_each_pair's_order": {"agree": 1, "disagree": 0, "too_close_to_tell": 2}, "mean_difference": -0.0233, "mean_absolute_difference_as_percent_of_the_mean_size": 5.2, "mean_absolute_difference_in_changes_between_members_as_percent_of_their_mean_size": null}}}, {"quantity": "C 1s binding energy from the Fermi level, in eV", "methods_and_checks": ["Plane-wave PAW DFT in VASP 6.6.1, as the difference of total energies with and without a core hole, corrected on a surface for the hole's periodic images. Each functional takes the same structure, which r²SCAN+rVV10 in our DFT code relaxed, mostly from a learned potential's proposal. Each element's binding energies are tied to one measured line, so the functionals' agreement on their size shows little, and it's their changes between members that test them. The runs have a frozen core, and on our test molecules r²SCAN's 2p shifts of Al, Si, P and S were on average 6 to 7% larger than all-electron PySCF's, by up to 0.6 eV, and some metals' were off by as large a share or more. A small shift whose initial- and final-state parts nearly cancel can be off by a larger one. A member with unlike atoms of an element gives the sort that its note names. Unless the quantity names an element, that atom can be of another element from one member to the next, as the one that binds comes first. Outside metals each face has its own zero, its vacuum level, so a change of binding energy between faces includes that of their potentials, and spectra wouldn't show it as it stands. Members can differ in their site and coverage, and their own records have the known errors."], "members": [{"member": "bare C54-TiSi₂(001)", "note": "1s of C in SiMe3Cl, bonded to 3 H and Si; its own record has a doubt; its sort is unchecked against measurements", "r²SCAN": 286.02, "RPBE": 285.83, "PBEsol": 285.87}, {"member": "bare NiSi(010), in the setting Pnma, whose b is the shortest axis", "note": "1s of C in SiMe3Cl, bonded to 3 H and Si; its own record has a doubt; its sort is unchecked against measurements. With a hole in every cell the work function is under 2 eV, so the species probably draws too many electrons.", "r²SCAN": 284.55, "RPBE": 284.61, "PBEsol": 284.55}, {"member": "bare RuAl(110)", "note": "1s of C in SiMe3Cl, bonded to 3 H and Si; its own record has a doubt; its sort is unchecked against measurements. With a hole in every cell the work function is under 2 eV, so the species probably draws too many electrons.", "r²SCAN": 285.43, "RPBE": 285.31, "PBEsol": 285.32}], "agreement": {"margin": 0.1, "all methods": {"on_each_member's_sign": {"agree": 3, "disagree": 0}, "on_each_pair's_order": {"agree": 3, "disagree": 0}}, "RPBE against r²SCAN": {"on_each_member's_sign": {"agree": 3, "disagree": 0}, "on_each_pair's_order": {"agree": 3, "disagree": 0}, "mean_difference": -0.0833, "mean_absolute_difference_as_percent_of_the_mean_size": 0.0, "mean_absolute_difference_in_changes_between_members_as_percent_of_their_mean_size": 17.0}, "PBEsol against r²SCAN": {"on_each_member's_sign": {"agree": 3, "disagree": 0}, "on_each_pair's_order": {"agree": 3, "disagree": 0}, "mean_difference": -0.0867, "mean_absolute_difference_as_percent_of_the_mean_size": 0.0, "mean_absolute_difference_in_changes_between_members_as_percent_of_their_mean_size": 10.2}}}, {"quantity": "shift from free SiMe3Cl's C bonded to 3 H and Si, in eV", "methods_and_checks": ["Plane-wave PAW DFT in VASP 6.6.1, as the difference of total energies with and without a core hole, corrected on a surface for the hole's periodic images. Each functional takes the same structure, which r²SCAN+rVV10 in our DFT code relaxed, mostly from a learned potential's proposal. Each element's binding energies are tied to one measured line, so the functionals' agreement on their size shows little, and it's their changes between members that test them. The runs have a frozen core, and on our test molecules r²SCAN's 2p shifts of Al, Si, P and S were on average 6 to 7% larger than all-electron PySCF's, by up to 0.6 eV, and some metals' were off by as large a share or more. A small shift whose initial- and final-state parts nearly cancel can be off by a larger one. A member with unlike atoms of an element gives the sort that its note names. Unless the quantity names an element, that atom can be of another element from one member to the next, as the one that binds comes first. Outside metals each face has its own zero, its vacuum level, so a change of binding energy between faces includes that of their potentials, and spectra wouldn't show it as it stands. Members can differ in their site and coverage, and their own records have the known errors."], "members": [{"member": "bare C54-TiSi₂(001)", "note": "1s of C in SiMe3Cl, bonded to 3 H and Si; counted from free SiMe3Cl's C bonded to 3 H and Si; its own record has a doubt; its sort is unchecked against measurements", "r²SCAN": -0.37, "RPBE": -0.62, "PBEsol": -0.48}, {"member": "bare NiSi(010), in the setting Pnma, whose b is the shortest axis", "note": "1s of C in SiMe3Cl, bonded to 3 H and Si; counted from free SiMe3Cl's C bonded to 3 H and Si; its own record has a doubt; its sort is unchecked against measurements. With a hole in every cell the work function is under 2 eV, so the species probably draws too many electrons.", "r²SCAN": -0.88, "RPBE": -0.97, "PBEsol": -0.91}, {"member": "bare RuAl(110)", "note": "1s of C in SiMe3Cl, bonded to 3 H and Si; counted from free SiMe3Cl's C bonded to 3 H and Si; its own record has a doubt; its sort is unchecked against measurements. With a hole in every cell the work function is under 2 eV, so the species probably draws too many electrons.", "r²SCAN": 0.02, "RPBE": -0.22, "PBEsol": -0.07}], "agreement": {"margin": 0.1, "all methods": {"on_each_member's_sign": {"agree": 2, "disagree": 0, "too_close_to_tell": 1}, "on_each_pair's_order": {"agree": 3, "disagree": 0}}, "RPBE against r²SCAN": {"on_each_member's_sign": {"agree": 2, "disagree": 0, "too_close_to_tell": 1}, "on_each_pair's_order": {"agree": 3, "disagree": 0}, "mean_difference": -0.193, "mean_absolute_difference_as_percent_of_the_mean_size": 45.7, "mean_absolute_difference_in_changes_between_members_as_percent_of_their_mean_size": 17.8}, "PBEsol against r²SCAN": {"on_each_member's_sign": {"agree": 2, "disagree": 0, "too_close_to_tell": 1}, "on_each_pair's_order": {"agree": 3, "disagree": 0}, "mean_difference": -0.0767, "mean_absolute_difference_as_percent_of_the_mean_size": 18.1, "mean_absolute_difference_in_changes_between_members_as_percent_of_their_mean_size": 8.9}}}, {"quantity": "shift from the substrate's own line, of a surface atom that the species has changed, in eV", "methods_and_checks": ["Plane-wave PAW DFT in VASP 6.6.1, as the difference of total energies with and without a core hole, corrected on a surface for the hole's periodic images. Each functional takes the same structure, which r²SCAN+rVV10 in our DFT code relaxed, mostly from a learned potential's proposal. Each element's binding energies are tied to one measured line, so the functionals' agreement on their size shows little, and it's their changes between members that test them. The runs have a frozen core, and on our test molecules r²SCAN's 2p shifts of Al, Si, P and S were on average 6 to 7% larger than all-electron PySCF's, by up to 0.6 eV, and some metals' were off by as large a share or more. A small shift whose initial- and final-state parts nearly cancel can be off by a larger one. A member with unlike atoms of an element gives the sort that its note names. Unless the quantity names an element, that atom can be of another element from one member to the next, as the one that binds comes first. Outside metals each face has its own zero, its vacuum level, so a change of binding energy between faces includes that of their potentials, and spectra wouldn't show it as it stands. Members can differ in their site and coverage, and their own records have the known errors."], "members": [{"member": "bare C54-TiSi₂(001)", "note": "2p3/2 of surface Ti bonded to 8 Si, and to Cl of the species; its sort is unchecked against measurements", "r²SCAN": 0.56, "RPBE": 0.52, "PBEsol": 0.52}, {"member": "bare NiSi(010), in the setting Pnma, whose b is the shortest axis", "note": "2p3/2 of surface Ni bonded to 4 Si, and to Cl of the species; its sort is unchecked against measurements", "r²SCAN": -0.89, "RPBE": -0.87, "PBEsol": -0.85}, {"member": "bare RuAl(110)", "note": "3d5/2 of surface Ru bonded to 6 Al and 4 Ru, and to Cl of the species; its sort is unchecked against measurements", "r²SCAN": 0.05, "RPBE": 0.03, "PBEsol": 0.06}], "agreement": {"margin": 0.1, "all methods": {"on_each_member's_sign": {"agree": 2, "disagree": 0, "too_close_to_tell": 1}, "on_each_pair's_order": {"agree": 3, "disagree": 0}}, "RPBE against r²SCAN": {"on_each_member's_sign": {"agree": 2, "disagree": 0, "too_close_to_tell": 1}, "on_each_pair's_order": {"agree": 3, "disagree": 0}, "mean_difference": -0.0133, "mean_absolute_difference_as_percent_of_the_mean_size": 5.3, "mean_absolute_difference_in_changes_between_members_as_percent_of_their_mean_size": 4.1}, "PBEsol against r²SCAN": {"on_each_member's_sign": {"agree": 2, "disagree": 0, "too_close_to_tell": 1}, "on_each_pair's_order": {"agree": 3, "disagree": 0}, "mean_difference": 0.00333, "mean_absolute_difference_as_percent_of_the_mean_size": 6.0, "mean_absolute_difference_in_changes_between_members_as_percent_of_their_mean_size": 5.5}}}]}